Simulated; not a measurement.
{"formula": "ZrSnSb", "space_group": "Fddd", "property": "Mössbauer parameters", "of": {"nucleus": "119Sn"}, "method": {"name": "r²SCAN", "program": "dft", "known_error": "In our tests its isomer shifts missed 27 measured ones by 0.12 mm/s on average, and its splittings were typically a quarter off, and too large for tin(II)."}, "notes": ["The parameters are for atoms at rest. Velocities are for the γ ray of 23.87 keV. The splitting has the sign of eQVzz, for the excited level's tabulated quadrupole moment Q of −132 mb (Stone, IAEA, INDC(NDS)-0833, 2021).", "The isomer shift is against CaSnO₃ or SnO₂, from the density at the nucleus by a straight line that is fitted to the measured shifts of 27 sites. How well it ranks similar crystals hasn't been tested.", "Spin–orbit coupling is left out, which can move the gradients at and beside Sn and Sb. In our tests it moved some heavy elements' by next to nothing, and Bi's in Bi₂Se₃ by over half."], "caution": "The crystal's structure or ground state is in some doubt; see the notes after the results.", "values": {"sites": {"Sn": {"isomer_shift_mm_per_s": 2.3, "quadrupole_splitting_mm_per_s": 3.04, "Vzz_1e21_V_per_m2": -35.5, "asymmetry": 0.44, "Vzz_axis": "at 21° to its shortest bond (to Zr)"}}}, "structure": {"origin_choice": 2, "cell": {"a": 5.65, "b": 10.434, "c": 20.175}, "sites": [["Zr", "16g", 0.125, 0.125, 0.2503], ["Sn", "16f", 0.125, 0.2947, 0.125], ["Sb", "16g", 0.125, 0.125, 0.5516]], "relaxed_in": "r²SCAN", "starting_structure": "a calculated one from the Alexandria database"}, "ground_state": {"method": "r²SCAN", "program": "dft", "energy_above_hull_meV_per_atom": 120, "magnetic_order": "none"}, "notes_on_the_results": {"notes": ["By Löwdin's projections, Sn's valence shell holds 1.53 s and 2.61 p electrons, of which the p orbital along the axis of Vzz holds 1.11 electrons, and the two across it 0.75 each on average. These counts move charge from anions to cations, so they compare only between sites with like neighbours, and to about 0.03 electron. In our tests such counts followed large changes of a gradient, but not always those of about 10%. In a few test crystals an s electron was worth about +3.6 mm/s of shift, and a p electron −0.4.", "The remaining notes are on the crystal's structure and ground state.", "Another structure of this formula, one built by analogy with a form of ZrGeSb, in space group P4/nmm, lies 118 meV per atom below the crystal."]}, "run_times": {"this_property": ["r²SCAN single point with electric field gradients, 2 runs (12 atoms): 20 s (320 k-points) and 21 s (675 k-points) on 16 vCPUs (Intel Xeon).", "r²SCAN single point (12 atoms, 320 k-points): 41 s on 16 vCPUs (Intel Xeon).", "Together these used 22 vCPU-minutes."]}}